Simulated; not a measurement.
{"formula": "MnAl", "space_group": "P4/mmm", "property": "dilute substitutional solute", "of": {"solute": "Rh"}, "method": {"name": "r²SCAN supercell, relaxed in a fixed cell and corrected for its strain", "program": "dft", "known_error": "In pure non-magnetic metals, plain r²SCAN missed 22 measured heats of solution by 0.13 eV on average and up to 0.5, 32 changes of volume by 0.6 Å³ and up to 3.8, with transition metals' the worst, and 18 bindings with a vacancy by 0.07 eV and up to 0.2, and all three heats at saturation were 0.3 to 0.7 eV too high; no compound was checked; no magnet was checked in this functional."}, "notes": ["One atom of Rh took the place of one of Mn or Al in an antiferromagnetic supercell of 64 atoms that repeats every 10.6 Å, and the atoms were relaxed in the fixed cell. Each of two unlike sites was calculated.", "No site between the atoms was calculated. Each relaxation kept its starting symmetry, so a lower form with less would have been missed. Zero-point motion and the entropy of vibrations are left out.", "The remaining notes are on the crystal's structure and ground state.", "r²SCAN can give a metal moments that are too large, or that the real one lacks, and can choose the wrong order.", "r²SCAN's large moments on Mn made several metals' volumes over 5% too large in our tests."], "values": {"replaces": "Mn", "heat_of_solution_from_its_element_eV": -1.68, "chemical_potential_of_the_replaced_atom_for_that_heat_from_its_element_eV": -0.49, "heat_of_solution_at_saturation_eV": 0.49, "change_of_volume_Å3_per_solute_atom": 0.0, "solute_moment_μB": 0.2}, "structure": {"cell": {"a": 2.786, "c": 3.578}, "sites": [["Mn", "1a", 0, 0, 0], ["Al", "1d", 0.5, 0.5, 0.5]], "relaxed_in": "r²SCAN", "starting_structure": "a calculated one from the Materials Project"}, "ground_state": {"method": "r²SCAN", "program": "dft", "energy_above_hull_meV_per_atom": 0, "magnetic_order": "antiferromagnetic"}, "notes_on_the_results": {"notes": ["Its heat of solution on Mn is −1.68 eV, counted from fcc Rh (space group Fm-3m), so dissolving it gives off heat. That is for the growth of the host that favours the solute most, with a chemical potential, counted from the element at 0 K, of −0.49 eV for Mn, in equilibrium with solid Mn₃Al₅ from Alexandria. It would be −0.57 eV on Al, in the growth that favours each. So those differences aren't site preferences. In a growth in which the host is poorest in Mn, the Rh prefers the site of Mn to that of Al by 1.55 eV. In a growth in which the host is poorest in Al, the Rh prefers the site of Mn to that of Al by 0.67 eV. At saturation the heat on Mn is 0.49 eV, with chemical potentials, counted from the elements at 0 K, of −1.73 eV for Rh and −0.05 eV for Mn, in equilibrium with solid RhAl from the Materials Project. The higher that is, the less dissolves.", "Relaxing moves the nearest atoms: 8 Al by 0.02 Å inwards on average; 4 Mn by 0.05 Å outwards on average. By the cell's stress and the host's bulk modulus, each atom of Rh would hardly change the crystal's volume, by 0.0 Å³. The Rh has a moment of 0.18 μB. A real solute's may fluctuate or be screened, which this calculation can't show, and its size and heat depend on it. The cell has a net moment of 2.33 μB, against the solute's."]}, "run_times": {"this_property": ["Choice of a supercell: 2 s on 16 vCPUs (Intel Xeon).", "r²SCAN single point, 3 runs (4 atoms, 3,072 k-points, spin-polarised): 11 to 13 s each on 4 vCPUs, summing to 36 s.", "r²SCAN single point, 6 runs (64 atoms, spin-polarised): from 25 s (16 k-points) to 2.5 min (192 k-points) on 16 vCPUs (AMD EPYC), summing to 6.6 min.", "r²SCAN relaxation in a fixed cell, 4 runs (64 atoms, 16 k-points, spin-polarised, 4 steps): 42 to 64 s each on 16 vCPUs (AMD EPYC), summing to 3.5 min.", "Together these used 2.7 vCPU-hours.", "Its runs, timed or not, include those on the perfect crystal, but not any shared ones behind its elements' energies and its competing phases."]}}